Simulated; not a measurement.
{"formula": "RbBeSnCl5", "space_group": "C2/c", "property": "electric field gradients and quadrupole couplings", "method": {"name": "r²SCAN+rVV10", "program": "dft", "known_error": "In our tests on 74 crystals, 83 quadrupole couplings of various elements lay typically 10% from the measured ones, and within 25% four times in five, though small ones can be far off."}, "notes": ["The gradients are for atoms at rest. Vzz is the tensor's principal value of largest size. A coupling is the size of eQVzz/h, for the isotope's tabulated quadrupole moment Q (Stone, IAEA, INDC(NDS)-0833, 2021). A site's number counts its element's sites in the structure's order.", "Spin–orbit coupling is left out, which can move the gradients at and beside Sn. In our tests it moved some heavy elements' by next to nothing, and Bi's in Bi₂Se₃ by over half.", "The remaining notes are on the crystal's structure and ground state.", "The gap of a halide in r²SCAN+rVV10 is typically 25 to 35% too narrow, by our tests."], "caution": "Some of these results are doubtful; see the notes after them.", "structure": {"cell": {"a": 8.85, "b": 12.005, "c": 9.508, "beta": 115.33}, "sites": [["Rb", "4e", 0, 0.362, 0.25], ["Be", "4e", 0, 0.6905, 0.25], ["Sn", "4a", 0, 0, 0], ["Cl", "4e", 0, 0.1037, 0.25], ["Cl", "8f", 0.1162, 0.2151, 0.6479], ["Cl", "8f", 0.1667, 0.4082, 0.9243]], "relaxed_in": "r²SCAN+rVV10", "starting_structure": "a calculated one from the Alexandria database"}, "values": {"sites": {"Rb": {"Vzz_1e21_V_per_m2": -4.65, "asymmetry": 0.96, "isotope": "87Rb", "quadrupole_coupling_size_MHz": 15.0, "highest_NQR_line_MHz": 8.57}, "Be": {"Vzz_1e21_V_per_m2": -0.038, "asymmetry": 0.47, "isotope": "9Be", "quadrupole_coupling_size_MHz": 0.048, "highest_NQR_line_MHz": 0.025}, "Sn": {"Vzz_1e21_V_per_m2": -11.5, "asymmetry": 0.3}, "Cl1": {"Vzz_1e21_V_per_m2": 6.82, "asymmetry": 0.6, "Vzz_axis": "along c", "isotope": "35Cl", "quadrupole_coupling_size_MHz": 13.5, "highest_NQR_line_MHz": 7.12}, "Cl2": {"Vzz_1e21_V_per_m2": 10.1, "asymmetry": 0.45, "Vzz_axis": "at 16° to its shortest bond (to Be)", "isotope": "35Cl", "quadrupole_coupling_size_MHz": 19.9, "highest_NQR_line_MHz": 10.3}, "Cl3": {"Vzz_1e21_V_per_m2": 10.5, "asymmetry": 0.34, "Vzz_axis": "at 14° to its shortest bond (to Be)", "isotope": "35Cl", "quadrupole_coupling_size_MHz": 20.7, "highest_NQR_line_MHz": 10.5}}}, "ground_state": {"method": "r²SCAN+rVV10", "program": "dft", "energy_above_hull_meV_per_atom": 75, "magnetic_order": "none"}, "notes_on_the_results": {"notes": ["By Löwdin's projections, Cl1's p orbital along the axis of Vzz holds 1.71 electrons, and the two across it 1.89 each on average; Cl2's p orbital along the axis of Vzz holds 1.68 electrons, and the two across it 1.89 each on average; Cl3's p orbital along the axis of Vzz holds 1.68 electrons, and the two across it 1.90 each on average. These counts move charge from anions to cations, so they compare only between sites with like neighbours, and to about 0.03 electron. In our tests such counts followed large changes of a gradient, but not always those of about 10%.", "Where the asymmetry is near 1, Vzz's sign and axis say little."]}, "run_times": {"this_property": ["r²SCAN+rVV10 single point with electric field gradients (16 atoms, 100 k-points): 12 s on 16 vCPUs (Intel Xeon).", "r²SCAN+rVV10 single point (16 atoms, 100 k-points): 19 s on 16 vCPUs (Intel Xeon).", "Together these used 8.3 vCPU-minutes."]}}